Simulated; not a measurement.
{"material": "amorphous Al₀.₉Hf₀.₁O₁.₅₅ on GaAs", "family": "amorphous insulators on silicon, germanium and other cubic channels", "design": {"channel": "GaAs", "host": "Al", "guest": "Hf", "share": 0.1, "nitrogen": 0}, "what": "one cell of amorphous Al₀.₉Hf₀.₁O₁.₅₅", "formula": "Al42Hf5O73", "method": "Quenched from the melt with the learned potential PET-MAD, which also gave the vibrations, and relaxed with its cell in r²SCAN (our DFT code). The gap with vibrations is from one snapshot, so its difference from the gap at rest is noisy. A gap is at Γ. It passes over one filled level for every 20 anions, and up to as many empty ones that are spread over fewer than ten atoms. Our DFT code is version 0.2.0, and VASP is version 6.6.1, in our patched build r10. PET-MAD gives forces in two ways, as the gradient of its energy and by a quicker direct prediction, which needn't agree with it. This cell was quenched with the gradient, and the glasses in the method's own check against measurements with the direct forces. The optical permittivity is from r²SCAN in VASP.", "check_against_measurements": {"summary": "This method failed its check, against internal photoemission from one group on 12 channels and photoemission from seven groups on silicon. Between channels, a change in the insulator's conduction edge over the channel's valence edge was 0.68 eV off (root mean square), where 0.5 was allowed and predicting no change gives 0.70. A change of insulator was 0.69 eV off for electrons, against 0.64, and 0.87 for holes, against 0.92. Without silica, both were about twice as far off as predicting no change. Against internal photoemission, the conduction edges of insulators other than silica lay 0.5 eV too low on silicon, on average, and 0.5 eV too high on germanium. Barriers for holes were 0.7 eV too high on average, and Al₂O₃'s and HfO₂'s on silicon 0.9 to 2.3 eV too high. Nine of the alloy channels weren't compared, SiGe among them. The channel's gap, which the barrier for electrons subtracts, is unchecked, as are the density, the permittivity and the bonds.", "properties": {}}, "caveats": ["By our own rule, a cell is partly crystallised if its cations' strongest Bragg peak is over half a perfect crystal's. Glassy ones have 0.15 to 0.4 of it, and some lie between.", "The hybrid's gaps of these glasses can miss those of real films by about 2 eV either way. Silica's is 9.9 eV against a measured 8.9 (Afanas'ev and Stesmans, 2000)."], "quench_ps": 13.8, "partly_crystallised": false, "density_g_cm3": 3.778, "optical_permittivity_zz": 2.839, "gap_ev": {"r2scan": 4.468, "hse06": 5.548, "dielectric_dependent_pbe0": 7.306, "dielectric_dependent_pbe0_with_vibrations": 7.082}, "cations": {"Al": {"anions_around": 4.643, "median_bond_angstrom": 1.814}, "Hf": {"anions_around": 6.0, "median_bond_angstrom": 2.095}}, "largest_force_left_ev_angstrom": 0.03, "structure_from_learned_potential": {"lattice_angstrom": [[11.252, 0.0, 0.0], [0.0, 11.252, 0.0], [0.0, 0.0, 11.252]], "sites_fractional": [["O", 0.6836, 0.7513, 0.5602], ["O", 0.6959, 0.6249, 0.3364], ["O", 0.7918, 0.0239, 0.7231], ["O", 0.537, 0.7798, 0.9296], ["O", 0.7292, 0.7369, 0.088], ["O", 0.884, 0.6071, 0.2112], ["O", 0.2987, 0.7966, 0.1056], ["Al", 0.0961, 0.1277, 0.059], ["O", 0.4011, 0.5768, 0.9779], ["O", 0.6576, 0.2975, 0.9969], ["O", 0.6339, 0.5178, 0.5584], ["O", 0.6777, 0.9987, 0.3272], ["O", 0.8429, 0.4006, 0.5884], ["O", 0.4602, 0.846, 0.692], ["Al", 0.201, 0.9212, 0.52], ["O", 0.8703, 0.612, 0.6805], ["Al", 0.6645, 0.8752, 0.4506], ["Al", 0.8429, 0.6832, 0.3471], ["Hf", 0.8571, 0.2479, 0.4932], ["Hf", 0.3337, 0.9791, 0.0588], ["O", 0.2178, 0.4571, 0.8711], ["Al", 0.8347, 0.9822, 0.3444], ["Al", 0.5106, 0.2471, 0.0089], ["Al", 0.7054, 0.3512, 0.1392], ["Al", 0.875, 0.034, 0.8686], ["Hf", 0.2411, 0.2843, 0.9243], ["Al", 0.0067, 0.3507, 0.1062], ["O", 0.9762, 0.4124, 0.8121], ["O", 0.9566, 0.1936, 0.6527], ["Al", 0.1031, 0.1819, 0.5853], ["Al", 0.3135, 0.68, 0.4714], ["Al", 0.8604, 0.5232, 0.8103], ["O", 0.2408, 0.3429, 0.3436], ["O", 0.0427, 0.2761, 0.4659], ["Hf", 0.2197, 0.4176, 0.5412], ["Hf", 0.5486, 0.0932, 0.2421], ["Al", 0.9324, 0.001, 0.6295], ["O", 0.3287, 0.4819, 0.6656], ["O", 0.4508, 0.9364, 0.2041], ["O", 0.5484, 0.7921, 0.3891], ["Al", 0.7322, 0.2794, 0.8652], ["O", 0.4492, 0.6122, 0.5046], ["Al", 0.9368, 0.5212, 0.57], ["O", 0.0353, 0.2112, 0.1847], ["O", 0.3246, 0.745, 0.331], ["Al", 0.6897, 0.3904, 0.6331], ["O", 0.0667, 0.4912, 0.057], ["O", 0.4164, 0.2681, 0.8788], ["O", 0.1751, 0.01, 0.1428], ["Al", 0.4568, 0.7895, 0.262], ["Al", 0.9894, 0.2557, 0.8007], ["O", 0.0079, 0.0048, 0.7825], ["Al", 0.1565, 0.0473, 0.7986], ["Al", 0.2019, 0.775, 0.2359], ["O", 0.0871, 0.0264, 0.5564], ["O", 0.2225, 0.5576, 0.4299], ["O", 0.2457, 0.9641, 0.7047], ["O", 0.0091, 0.7916, 0.0912], ["Al", 0.9243, 0.917, 0.0782], ["O", 0.2548, 0.2325, 0.5505], ["O", 0.9793, 0.0411, 0.0028], ["Al", 0.6636, 0.0955, 0.6615], ["Al", 0.1007, 0.2671, 0.3195], ["O", 0.1686, 0.1219, 0.3497], ["O", 0.4108, 0.191, 0.3124], ["O", 0.4759, 0.1059, 0.0657], ["O", 0.7386, 0.4203, 0.7939], ["Al", 0.3053, 0.1473, 0.4243], ["Al", 0.3452, 0.5532, 0.8217], ["O", 0.9415, 0.9829, 0.2323], ["O", 0.652, 0.2242, 0.212], ["O", 0.506, 0.6687, 0.1758], ["O", 0.8573, 0.3872, 0.1325], ["O", 0.4565, 0.3517, 0.1079], ["Al", 0.3419, 0.323, 0.215], ["O", 0.9205, 0.5721, 0.4246], ["O", 0.1451, 0.8782, 0.3543], ["Al", 0.6969, 0.8033, 0.9553], ["O", 0.7996, 0.9259, 0.9682], ["Al", 0.4935, 0.2386, 0.7452], ["O", 0.1254, 0.6422, 0.2183], ["O", 0.2486, 0.2608, 0.0985], ["Al", 0.6032, 0.647, 0.4665], ["O", 0.0788, 0.4752, 0.6097], ["O", 0.6997, 0.2308, 0.5826], ["O", 0.813, 0.8313, 0.3803], ["Al", 0.4559, 0.9766, 0.5979], ["O", 0.493, 0.6032, 0.7565], ["Al", 0.0679, 0.5037, 0.9023], ["O", 0.8248, 0.3444, 0.3537], ["O", 0.1463, 0.2083, 0.7601], ["Al", 0.1908, 0.5115, 0.279], ["O", 0.3425, 0.8924, 0.909], ["Al", 0.3775, 0.7395, 0.9705], ["O", 0.8612, 0.1969, 0.8729], ["O", 0.3297, 0.488, 0.2083], ["O", 0.3419, 0.0022, 0.4858], ["O", 0.6302, 0.1834, 0.7997], ["O", 0.9119, 0.8485, 0.6133], ["O", 0.9456, 0.6076, 0.9169], ["O", 0.4757, 0.1121, 0.6653], ["Al", 0.8044, 0.7558, 0.6642], ["Al", 0.5553, 0.7456, 0.7734], ["Al", 0.4592, 0.5188, 0.1164], ["Al", 0.8986, 0.4638, 0.2892], ["O", 0.7133, 0.7588, 0.798], ["Al", 0.3088, 0.8288, 0.7447], ["O", 0.0515, 0.4182, 0.2662], ["O", 0.2175, 0.0926, 0.9403], ["Al", 0.4865, 0.5135, 0.6268], ["O", 0.0596, 0.2689, 0.9681], ["O", 0.61, 0.9821, 0.5544], ["O", 0.53, 0.3674, 0.6725], ["Al", 0.6629, 0.6347, 0.1801], ["Al", 0.0001, 0.6373, 0.1039], ["O", 0.2861, 0.6989, 0.8303], ["O", 0.2558, 0.7815, 0.5768], ["Al", 0.0957, 0.0044, 0.2782], ["O", 0.8692, 0.0637, 0.472], ["O", 0.6274, 0.4889, 0.1397]]}, "structure_after_r2scan": {"lattice_angstrom": [[11.308, -0.021, -0.379], [-0.021, 11.311, -0.121], [-0.379, -0.121, 10.988]], "sites_fractional": [["O", 0.6866, 0.7513, 0.5569], ["O", 0.6966, 0.6238, 0.3335], ["O", 0.7916, 0.0285, 0.7186], ["O", 0.5412, 0.7812, 0.9307], ["O", 0.7269, 0.7298, 0.0932], ["O", 0.8946, 0.611, 0.2085], ["O", 0.3017, 0.7938, 0.1047], ["Al", 0.1068, 0.1328, 0.0651], ["O", 0.4043, 0.5749, 0.9747], ["O", 0.662, 0.2986, 0.0024], ["O", 0.6303, 0.5158, 0.5534], ["O", 0.6791, 0.9983, 0.3135], ["O", 0.8385, 0.4037, 0.5791], ["O", 0.4619, 0.8491, 0.6909], ["Al", 0.1949, 0.9219, 0.5273], ["O", 0.8719, 0.614, 0.6879], ["Al", 0.6664, 0.8705, 0.4436], ["Al", 0.8427, 0.6835, 0.3425], ["Hf", 0.852, 0.2531, 0.4823], ["Hf", 0.3284, 0.976, 0.0601], ["O", 0.2278, 0.4496, 0.8733], ["Al", 0.8339, 0.979, 0.339], ["Al", 0.5223, 0.2406, 0.0273], ["Al", 0.7121, 0.3523, 0.1598], ["Al", 0.8788, 0.0387, 0.8693], ["Hf", 0.2639, 0.2839, 0.9445], ["Al", 0.0039, 0.3478, 0.099], ["O", 0.979, 0.4137, 0.8134], ["O", 0.9529, 0.2013, 0.648], ["Al", 0.1005, 0.185, 0.5882], ["Al", 0.3096, 0.6829, 0.47], ["Al", 0.8666, 0.5244, 0.8172], ["O", 0.2389, 0.3464, 0.3502], ["O", 0.0374, 0.2806, 0.4636], ["Hf", 0.2107, 0.4187, 0.5413], ["Hf", 0.5386, 0.0915, 0.2523], ["Al", 0.9289, 0.005, 0.6267], ["O", 0.3327, 0.481, 0.6633], ["O", 0.4405, 0.9403, 0.2166], ["O", 0.5467, 0.7876, 0.3799], ["Al", 0.738, 0.2853, 0.8729], ["O", 0.4483, 0.6175, 0.5027], ["Al", 0.9351, 0.524, 0.5749], ["O", 0.0259, 0.2121, 0.182], ["O", 0.3137, 0.7499, 0.3297], ["Al", 0.6882, 0.3892, 0.6289], ["O", 0.0791, 0.4798, 0.0617], ["O", 0.4233, 0.249, 0.8762], ["O", 0.1748, 0.0037, 0.1501], ["Al", 0.4387, 0.7873, 0.2553], ["Al", 0.9948, 0.2556, 0.8047], ["O", 0.0078, 0.0159, 0.7821], ["Al", 0.158, 0.0513, 0.7969], ["Al", 0.185, 0.7808, 0.2252], ["O", 0.0806, 0.0301, 0.5542], ["O", 0.2185, 0.5586, 0.4332], ["O", 0.239, 0.9615, 0.7045], ["O", 0.03, 0.7958, 0.1076], ["Al", 0.9387, 0.9188, 0.0792], ["O", 0.2525, 0.2352, 0.5586], ["O", 0.9883, 0.0408, 0.0041], ["Al", 0.6645, 0.1019, 0.6511], ["Al", 0.0995, 0.2683, 0.3193], ["O", 0.1671, 0.1269, 0.3547], ["O", 0.409, 0.1937, 0.3285], ["O", 0.4708, 0.0994, 0.0704], ["O", 0.7447, 0.4226, 0.7954], ["Al", 0.306, 0.1468, 0.4377], ["Al", 0.3488, 0.5513, 0.8169], ["O", 0.9408, 0.9852, 0.2332], ["O", 0.6149, 0.2352, 0.2002], ["O", 0.4955, 0.6681, 0.1697], ["O", 0.8575, 0.3942, 0.1169], ["O", 0.4209, 0.3456, 0.0818], ["Al", 0.3403, 0.317, 0.2276], ["O", 0.918, 0.5715, 0.4257], ["O", 0.1366, 0.8777, 0.3599], ["Al", 0.7007, 0.8031, 0.9602], ["O", 0.8086, 0.9217, 0.9705], ["Al", 0.4962, 0.238, 0.7413], ["O", 0.1337, 0.6359, 0.2125], ["O", 0.2395, 0.2401, 0.1206], ["Al", 0.6008, 0.6459, 0.4612], ["O", 0.0785, 0.4811, 0.6163], ["O", 0.698, 0.2327, 0.5656], ["O", 0.8122, 0.8313, 0.3765], ["Al", 0.462, 0.972, 0.5907], ["O", 0.4979, 0.603, 0.7567], ["Al", 0.0828, 0.4968, 0.9059], ["O", 0.8066, 0.35, 0.326], ["O", 0.1487, 0.2085, 0.7596], ["Al", 0.1939, 0.5076, 0.2779], ["O", 0.3462, 0.89, 0.908], ["Al", 0.3854, 0.7377, 0.9711], ["O", 0.8668, 0.2019, 0.8773], ["O", 0.3375, 0.4803, 0.2201], ["O", 0.3348, 0.9986, 0.4882], ["O", 0.6404, 0.1914, 0.7897], ["O", 0.91, 0.8511, 0.6193], ["O", 0.9616, 0.6084, 0.929], ["O", 0.484, 0.1134, 0.6498], ["Al", 0.8065, 0.7579, 0.6694], ["Al", 0.5563, 0.7457, 0.7724], ["Al", 0.4506, 0.5115, 0.1159], ["Al", 0.9025, 0.4687, 0.2832], ["O", 0.7147, 0.7594, 0.8003], ["Al", 0.3102, 0.8292, 0.7428], ["O", 0.05, 0.4186, 0.2707], ["O", 0.2224, 0.0925, 0.9454], ["Al", 0.4874, 0.5132, 0.6226], ["O", 0.0722, 0.2673, 0.9659], ["O", 0.6096, 0.9815, 0.541], ["O", 0.5306, 0.366, 0.6665], ["Al", 0.6487, 0.6332, 0.1765], ["Al", 0.0057, 0.6349, 0.1003], ["O", 0.2919, 0.6968, 0.8236], ["O", 0.2534, 0.7811, 0.5782], ["Al", 0.0958, 0.0051, 0.2842], ["O", 0.8626, 0.0678, 0.4693], ["O", 0.6137, 0.4814, 0.1466]]}, "run_times": ["r²SCAN and HSE06 on the channel's crystal in our DFT code (8 atoms): 46 s on 16 vCPUs (Intel Xeon).", "melt and quench of the insulator on the channel with PET-MAD, 10 runs (253 atoms): 1,034 to 4,592 s each on 16 vCPUs (AMD EPYC).", "r²SCAN relaxation of the stack in our DFT code, 10 runs (253 atoms): 225 to 399 s each on 16 vCPUs (AMD EPYC, Intel Xeon).", "melt, quench and vibrations of the glass with PET-MAD, on its energy's gradient, 6 runs (120 atoms): 5,559 to 5,728 s each on 4 vCPUs (AMD EPYC).", "r²SCAN relaxation of the glass in our DFT code, 6 runs (120 atoms): 136 to 316 s each on 16 vCPUs (AMD EPYC, Intel Xeon).", "levels of the glass in our DFT code, once with HSE06 and twice with dielectric-dependent PBE0, 6 runs (120 atoms): 265 to 451 s each on 16 vCPUs (AMD EPYC, Intel Xeon)."]}